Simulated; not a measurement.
{"formula": "HfZrPt", "space_group": "P4/mmm", "property": "electric field gradients and quadrupole couplings", "method": {"name": "r²SCAN", "program": "dft", "known_error": "These runs use's own PAW data, which differ from the ground state's."}, "notes": ["The gradients are for atoms at rest. Vzz is the tensor's principal value of largest size. A coupling is the size of eQVzz/h, for the isotope's tabulated quadrupole moment Q (Stone, IAEA, INDC(NDS)-0833, 2021). A site's number counts its element's sites in the structure's order.", "Spin–orbit coupling is left out, which can move the gradients at and beside Hf and Pt. In our tests it moved some heavy elements' by next to nothing, and Bi's in Bi₂Se₃ by over half."], "caution": "Some of these results are doubtful; see the notes after them.", "values": {"sites": {"Hf": {"Vzz_1e21_V_per_m2": 11.9, "asymmetry": 0.0, "isotope": "177Hf", "quadrupole_coupling_size_MHz": 966, "highest_NQR_line_MHz": 207}, "Zr": {"Vzz_1e21_V_per_m2": 4.19, "asymmetry": 0.0, "isotope": "91Zr", "quadrupole_coupling_size_MHz": 17.8, "highest_NQR_line_MHz": 5.35}, "Pt1": {"Vzz_1e21_V_per_m2": -18.9, "asymmetry": 0.0, "Vzz_axis": "along c"}, "Pt2": {"Vzz_1e21_V_per_m2": -21.7, "asymmetry": 0.0, "Vzz_axis": "along c"}}}, "structure": {"cell": {"a": 3.341, "c": 10.529}, "sites": [["Hf", "2g", 0, 0, 0.3455], ["Zr", "2h", 0.5, 0.5, 0.1584], ["Pt", "1a", 0, 0, 0], ["Pt", "1d", 0.5, 0.5, 0.5]], "relaxed_in": "r²SCAN", "starting_structure": "a calculated one from the Open Quantum Materials Database"}, "ground_state": {"method": "r²SCAN", "program": "dft", "energy_above_hull_meV_per_atom": 50, "magnetic_order": "none"}, "notes_on_the_results": {"notes": ["By Löwdin's projections in the DFT code, Pt1's d orbitals hold 8.96 electrons, and dxy + dx²−y² − (dxz + dyz)/2 − dz² is +0.05, with z along the axis of Vzz; Pt2's d orbitals hold 8.91 electrons, and dxy + dx²−y² − (dxz + dyz)/2 − dz² is +0.05, with z along the axis of Vzz. These counts move charge from anions to cations, so they compare only between sites with like neighbours, and to about 0.03 electron. A positive imbalance makes Vzz more positive, but uneven p orbitals, which aren't counted, often outweigh it.", "The gradient at Pt1 and Pt2 is what is left of large parts that cancel.", "At Hf and Zr, a coarser mesh of k-points may change the gradient by up to a quarter, or by 0.04 × 10²¹ V/m² where it is small.", "We haven't compared a gradient at Pt1 and Pt2 with measurement, so the known error doesn't cover it.", "The remaining notes are on the crystal's structure and ground state.", "The crystal lies 50 meV per atom above another structure of this formula, one built by analogy with a form of HfZrP, in space group Pnma."]}, "run_times": {"this_property": ["r²SCAN single point with electric field gradients (6 atoms, 3,380 k-points): 64 s on 4 vCPUs (Intel Xeon).", "r²SCAN single point with electric field gradients on a coarser k-mesh as a check (6 atoms, 1,536 k-points): 2.5 min on 4 vCPUs (Intel Xeon).", "r²SCAN single point (6 atoms, 726 k-points): 21 s on 4 vCPUs (Intel Xeon).", "Together these used 16 vCPU-minutes."]}}